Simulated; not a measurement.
{"series": "decomposition of an adsorbed fragment, as the crystal changes (reaction: OH* → O* + H*; face: (10-10); cover of the other sites: none; site: two bonded surface atoms; other atom's group: H)", "what_changes": "the crystal", "about": "These values are gathered from the members' own records, and the series may have further members that aren't given here. A pair of members is compared in the methods that have both. The methods disagree on it if two put it in opposite orders, each by more than any stated margin, and it's otherwise too close to tell if one is within that margin. Signs are counted likewise. A percentage is null where the mean size is within the margin. Agreement between methods doesn't show that they're right.", "quantities": [{"quantity": "the barrier from the lowest earlier minimum on the surface to the saddle, in eV", "methods_and_checks": ["Plane-wave PAW DFT on slabs in the DFT code, with no zero-point terms. A learned potential proposed the structures, r²SCAN+rVV10 converged them, and any other method is a single point on those. This sort of step missed our check against measurements. Against a barrier that we estimated from the measured lifetime of SiH₃ on Si(001) and an assumed prefactor, with zero-point terms added and the lowest of our mechanisms, r²SCAN+rVV10 was 0.34 eV too low (36% of its size). On the same structures the error was 0.34 eV (37%) in HSE06-D3(BJ), 0.53 eV (56%) in rev-vdW-DF2, 0.40 eV (43%) in RPBE. RPBE has no dispersion term, so can put a state that dispersion binds, as it does a large adsorbed molecule, far too high. The methods' agreement is therefore also counted without it."], "members": [{"member": "GaN, at two bonded surface atoms (Ga–OH and N–H)", "r²SCAN+rVV10": 1.47, "HSE06-D3(BJ)": 1.57, "rev-vdW-DF2": 1.29, "RPBE": 1.33, "ωB97M-V": 1.6}, {"member": "InN, at two bonded surface atoms (In–OH and N–H)", "note": "Its own record lists a doubt.", "r²SCAN+rVV10": 1.05, "HSE06-D3(BJ)": 1.08, "rev-vdW-DF2": 0.94, "RPBE": 1.0}], "agreement": {"margin": 0.03, "all methods but RPBE": {"on_each_member's_sign": {"agree": 2, "disagree": 0}, "on_each_pair's_order": {"agree": 1, "disagree": 0}}, "all methods": {"on_each_member's_sign": {"agree": 2, "disagree": 0}, "on_each_pair's_order": {"agree": 1, "disagree": 0}}, "HSE06-D3(BJ) against r²SCAN+rVV10": {"on_each_member's_sign": {"agree": 2, "disagree": 0}, "on_each_pair's_order": {"agree": 1, "disagree": 0}, "mean_difference": 0.065, "mean_absolute_difference_as_percent_of_the_mean_size": 5.2, "mean_absolute_difference_in_changes_between_members_as_percent_of_their_mean_size": 16.7}, "rev-vdW-DF2 against r²SCAN+rVV10": {"on_each_member's_sign": {"agree": 2, "disagree": 0}, "on_each_pair's_order": {"agree": 1, "disagree": 0}, "mean_difference": -0.145, "mean_absolute_difference_as_percent_of_the_mean_size": 11.5, "mean_absolute_difference_in_changes_between_members_as_percent_of_their_mean_size": 16.7}, "RPBE against r²SCAN+rVV10": {"on_each_member's_sign": {"agree": 2, "disagree": 0}, "on_each_pair's_order": {"agree": 1, "disagree": 0}, "mean_difference": -0.095, "mean_absolute_difference_as_percent_of_the_mean_size": 7.5, "mean_absolute_difference_in_changes_between_members_as_percent_of_their_mean_size": 21.4}}}, {"quantity": "the largest rise on the whole way from the reactants to the products, any desorption included, in eV", "methods_and_checks": ["Plane-wave PAW DFT on slabs in the DFT code, with no zero-point terms. A learned potential proposed the structures, r²SCAN+rVV10 converged them, and any other method is a single point on those. This sort of step missed our check against measurements. Against a barrier that we estimated from the measured lifetime of SiH₃ on Si(001) and an assumed prefactor, with zero-point terms added and the lowest of our mechanisms, r²SCAN+rVV10 was 0.34 eV too low (36% of its size). On the same structures the error was 0.34 eV (37%) in HSE06-D3(BJ), 0.53 eV (56%) in rev-vdW-DF2, 0.40 eV (43%) in RPBE. RPBE has no dispersion term, so can put a state that dispersion binds, as it does a large adsorbed molecule, far too high. The methods' agreement is therefore also counted without it."], "members": [{"member": "GaN, at two bonded surface atoms (Ga–OH and N–H)", "r²SCAN+rVV10": 1.47, "HSE06-D3(BJ)": 1.57, "rev-vdW-DF2": 1.29, "RPBE": 1.33, "ωB97M-V": 1.6}, {"member": "InN, at two bonded surface atoms (In–OH and N–H)", "note": "Its own record lists a doubt.", "r²SCAN+rVV10": 1.05, "HSE06-D3(BJ)": 1.08, "rev-vdW-DF2": 0.94, "RPBE": 1.0}], "agreement": {"margin": 0.03, "all methods but RPBE": {"on_each_member's_sign": {"agree": 2, "disagree": 0}, "on_each_pair's_order": {"agree": 1, "disagree": 0}}, "all methods": {"on_each_member's_sign": {"agree": 2, "disagree": 0}, "on_each_pair's_order": {"agree": 1, "disagree": 0}}, "HSE06-D3(BJ) against r²SCAN+rVV10": {"on_each_member's_sign": {"agree": 2, "disagree": 0}, "on_each_pair's_order": {"agree": 1, "disagree": 0}, "mean_difference": 0.065, "mean_absolute_difference_as_percent_of_the_mean_size": 5.2, "mean_absolute_difference_in_changes_between_members_as_percent_of_their_mean_size": 16.7}, "rev-vdW-DF2 against r²SCAN+rVV10": {"on_each_member's_sign": {"agree": 2, "disagree": 0}, "on_each_pair's_order": {"agree": 1, "disagree": 0}, "mean_difference": -0.145, "mean_absolute_difference_as_percent_of_the_mean_size": 11.5, "mean_absolute_difference_in_changes_between_members_as_percent_of_their_mean_size": 16.7}, "RPBE against r²SCAN+rVV10": {"on_each_member's_sign": {"agree": 2, "disagree": 0}, "on_each_pair's_order": {"agree": 1, "disagree": 0}, "mean_difference": -0.095, "mean_absolute_difference_as_percent_of_the_mean_size": 7.5, "mean_absolute_difference_in_changes_between_members_as_percent_of_their_mean_size": 21.4}}}, {"quantity": "the reaction energy, in eV", "methods_and_checks": ["Plane-wave PAW DFT on slabs in the DFT code, with no zero-point terms. A learned potential proposed the structures, r²SCAN+rVV10 converged them, and any other method is a single point on those. This sort of step missed our check against measurements. Against a barrier that we estimated from the measured lifetime of SiH₃ on Si(001) and an assumed prefactor, with zero-point terms added and the lowest of our mechanisms, r²SCAN+rVV10 was 0.34 eV too low (36% of its size). On the same structures the error was 0.34 eV (37%) in HSE06-D3(BJ), 0.53 eV (56%) in rev-vdW-DF2, 0.40 eV (43%) in RPBE. RPBE has no dispersion term, so can put a state that dispersion binds, as it does a large adsorbed molecule, far too high. The methods' agreement is therefore also counted without it."], "members": [{"member": "GaN, at two bonded surface atoms (Ga–OH and N–H)", "r²SCAN+rVV10": 0.34, "HSE06-D3(BJ)": 0.43, "rev-vdW-DF2": 0.27, "RPBE": 0.32, "ωB97M-V": 0.41}, {"member": "InN, at two bonded surface atoms (In–OH and N–H)", "note": "Its own record lists a doubt.", "r²SCAN+rVV10": -0.08, "HSE06-D3(BJ)": -0.05, "rev-vdW-DF2": -0.12, "RPBE": -0.13}], "agreement": {"margin": 0.03, "all methods but RPBE": {"on_each_member's_sign": {"agree": 2, "disagree": 0}, "on_each_pair's_order": {"agree": 1, "disagree": 0}}, "all methods": {"on_each_member's_sign": {"agree": 2, "disagree": 0}, "on_each_pair's_order": {"agree": 1, "disagree": 0}}, "HSE06-D3(BJ) against r²SCAN+rVV10": {"on_each_member's_sign": {"agree": 2, "disagree": 0}, "on_each_pair's_order": {"agree": 1, "disagree": 0}, "mean_difference": 0.06, "mean_absolute_difference_as_percent_of_the_mean_size": 28.6, "mean_absolute_difference_in_changes_between_members_as_percent_of_their_mean_size": 14.3}, "rev-vdW-DF2 against r²SCAN+rVV10": {"on_each_member's_sign": {"agree": 2, "disagree": 0}, "on_each_pair's_order": {"agree": 1, "disagree": 0}, "mean_difference": -0.055, "mean_absolute_difference_as_percent_of_the_mean_size": 26.2, "mean_absolute_difference_in_changes_between_members_as_percent_of_their_mean_size": 7.1}, "RPBE against r²SCAN+rVV10": {"on_each_member's_sign": {"agree": 2, "disagree": 0}, "on_each_pair's_order": {"agree": 1, "disagree": 0}, "mean_difference": -0.035, "mean_absolute_difference_as_percent_of_the_mean_size": 16.7, "mean_absolute_difference_in_changes_between_members_as_percent_of_their_mean_size": 7.1}}}]}